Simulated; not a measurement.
{"formula": "Sr4Bi2Sb", "space_group": "I-42d", "property": "Mössbauer parameters", "of": {"nucleus": "121Sb"}, "method": {"name": "r²SCAN+rVV10", "program": "dft", "known_error": "In our tests its isomer shifts missed 16 measured ones by 0.5 mm/s on average, and its quadrupole couplings missed 83 measured ones of various elements, three of them Sb's, by 10% in the median."}, "notes": ["The parameters are for atoms at rest. Velocities are for the γ ray of 37.13 keV. The coupling is eQVzz, for the ground level's tabulated quadrupole moment Q of −543 mb (Stone, IAEA, INDC(NDS)-0833, 2021).", "The isomer shift is against InSb, from the density at the nucleus by a straight line that is fitted to the measured shifts of 16 sites. In our tests that line put InSb itself at +0.47 mm/s, and not at zero. How well it ranks similar crystals hasn't been tested.", "Spin–orbit coupling is left out, which can move the gradients at and beside Bi and Sb. In our tests it moved some heavy elements' by next to nothing, and Bi's in Bi₂Se₃ by over half."], "caution": "The crystal's structure or ground state is in some doubt; see the notes after the results.", "structure": {"cell": {"a": 10.033, "c": 10.082}, "sites": [["Sr", "16e", 0.0719, 0.1786, 0.2991], ["Bi", "8d", 0.378, 0.25, 0.125], ["Sb", "4a", 0, 0, 0]], "relaxed_in": "r²SCAN+rVV10", "starting_structure": "a calculated one from the Alexandria database"}, "values": {"sites": {"Sb": {"isomer_shift_mm_per_s": 1.04, "quadrupole_coupling_mm_per_s": -2.2, "Vzz_1e21_V_per_m2": 5.02, "asymmetry": 0, "Vzz_axis": "along c"}}}, "ground_state": {"method": "r²SCAN+rVV10", "program": "dft", "energy_above_hull_meV_per_atom": 25, "magnetic_order": "none"}, "notes_on_the_results": {"notes": ["By Löwdin's projections, Sb's valence shell holds 1.49 s and 3.95 p electrons, of which the p orbital along the axis of Vzz holds 1.30 electrons, and the two across it 1.33 each on average. These counts move charge from anions to cations, so they compare only between sites with like neighbours, and to about 0.03 electron. In our tests an imbalance of under 0.2 electron followed the gradient poorly. In a few test crystals an s electron was worth about −19 mm/s of shift, and a p electron +1.", "The remaining notes are on the crystal's structure and ground state.", "Spin–orbit coupling takes the ground state's density of states at the Fermi level from 0.79 to 0.44 per eV per atom. So large a change may come from a sharp peak, and is then unreliable."]}, "run_times": {"this_property": ["r²SCAN+rVV10 single point with electric field gradients, 2 runs (14 atoms): 25 s (192 k-points) and 29 s (8×8×8 k-mesh) on 16 vCPUs (AMD EPYC).", "r²SCAN+rVV10 single point (14 atoms, 192 k-points): 27 s on 16 vCPUs (AMD EPYC).", "Together these used 22 vCPU-minutes."]}}